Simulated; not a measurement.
{"formula": "AlPO4", "space_group": "R-3", "property": "band gap under pressure", "method": {"name": "r²SCAN, from cells of slightly less and more volume with the shape and atoms relaxed, at 0 K", "program": "dft", "known_error": "In our tests of r²SCAN on nine mostly stiff crystals without moments, the gap's dE/d ln V was on average 1.0 eV from the measured one and its dE/dP 7 meV per GPa, though a soft crystal's error per GPa can be many times that."}, "notes": ["The remaining notes are on the crystal's structure and ground state.", "The gap in r²SCAN is typically 20 to 30% too narrow, by our tests."], "caution": "Some of these results are doubtful; see the notes after them.", "structure": {"cell": {"a": 20.885, "c": 5.011}, "sites": [["Al", "18f", 0.0493, 0.2479, 0.3056], ["P", "18f", 0.0505, 0.8049, 0.2091], ["O", "18f", 0.0095, 0.5847, 0.9859], ["O", "18f", 0.0119, 0.2037, 0.608], ["O", "18f", 0.0209, 0.7791, 0.9282], ["O", "18f", 0.1086, 0.5559, 0.8633]], "relaxed_in": "r²SCAN", "starting_structure": "a calculated one from the Materials Project"}, "values": {"gap_slope_with_pressure_meV_per_GPa": null, "gap_slope_with_log_volume_eV": null, "least_direct_gap_slope_with_log_volume_eV": null, "hydrostatic_bulk_modulus_GPa": 18.5}, "measured": ["Measured on AlPO4 (α-quartz type, P3121): bulk modulus 29.3 GPa (298 K, adiabatic, Hill average from single-crystal constants, ultrasonic pulse).", "Measured on AlPO4 (berlinite, P3121): bulk modulus 36 GPa (single crystal, isothermal, K' assumed 4, diamond anvil cell XRD).", "Measured on AlPO4 (berlinite, P3121): bulk modulus 29.3 GPa (298 K, adiabatic, constant electric field)."], "ground_state": {"method": "r²SCAN", "program": "dft", "energy_above_hull_meV_per_atom": 15, "band_gap_eV": 6.48, "magnetic_order": "none"}, "notes_on_the_results": {"notes": ["With 2% less and more volume (steps of 0.02 in ln V), and the shape and atoms relaxed, the pressure changes by +0.38 and −0.36 GPa, which is a bulk modulus of 18.5 GPa. Each 1% of volume changes a by 0.31% and c by 0.38%.", "The r²SCAN gap changes by +37 meV when squeezed and by −47 meV when stretched. Those make no single slope. The squeezed side alone gives a dE/d ln V of −1.83 eV and the stretched side −2.33, and neither counts as a result.", "The least direct gap changes by +19 meV when squeezed and by −63 meV when stretched. Those make no single slope. The squeezed side alone gives a dE/d ln V of −0.94 eV and the stretched side −3.16, and neither counts as a result.", "The remaining notes are on the crystal's structure and ground state.", "The crystal lies 15 meV per atom above another structure of this formula, a measured one (COD 9010367) in space group P3_121."]}, "run_times": {"this_property": ["r²SCAN relaxation in a fixed cell, 7 runs (36 atoms, 72 k-points): from 22 s (3 steps) to 40 s (6 steps) on 16 vCPUs (AMD EPYC), summing to 3.7 min.", "r²SCAN single point with band energies, 3 runs (36 atoms, 20 k-points, bands at 34 k-points): 9 to 18 s each on 16 vCPUs (AMD EPYC), summing to 42 s.", "Together these used 70 vCPU-minutes."]}}